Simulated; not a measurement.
{"formula": "Ca2FeN2", "space_group": "C2/m", "property": "core-level shift in X-ray photoemission", "of": {"line": "Ca 2p", "reference": "calcium, in space group 225"}, "method": {"name": "r²SCAN without spin–orbit coupling, with a core electron taken out of one atom in a supercell of 60 atoms, and the valence electrons relaxed (ΔSCF). Our own script subtracts the reference crystal's result", "program": "VASP 6.6.1, with our DFT code and pydefect 0.10.1 for a charged supercell's images", "known_error": "Our only tests on magnets were ten lines of Fe, Co, Ni, NiO, Co₃Sn₂S₂, CuBi₂O₄ and VN (to which r²SCAN gives moments), of which divalent Cu's lay 1.5 eV below the measured one, and the others from 0.7 below to 0.4 above, while in ionic oxides without moments most lines were about 1 eV too high."}, "notes": ["The hole leaves the supercell charged. The screening part includes a correction of +0.26 eV for its periodic images, with the electrons' permittivity of 6.6 to 9.7 that our DFT code gives in PBEsol+U.", "Counted from the valence band's top, as the known error's measurements of such crystals are too, a shift tells as much of that top as of the atom's charge. Counted from the Fermi level, as most spectra are, the line would lie higher by up to that top's real distance from the conduction band. The top is r²SCAN's, whose error differs between kinds of state, so a small shift between two crystals with unlike tops may be the functional's.", "The sites of Ca are numbered as the structure lists them, and a value without a site is the mean over its atoms.", "A positive shift is a higher binding energy than the reference's. The initial-state part is from the level's depth in the ground state, and the screening part is positive where the hole is screened less well than in the reference. Satellites, vibrations and surfaces are left out.", "The level's depth is from the crystal's own cell, and the screening part from two runs of the supercell with the same settings, with the hole and without. There the hole's atom is a species of its own, and the others may have softer PAW files.", "The reference was calculated at its measured structure.", "The remaining notes are on the crystal's structure and ground state.", "r²SCAN can choose the wrong magnetic order, or give one to a crystal that really has none."], "caution": "The crystal's structure or ground state is in some doubt; see the notes after the results.", "values": {"binding_energy_from_the_valence_band_top_eV": 345.08, "binding_energy_shift_eV": -1.12, "initial_state_part_eV": -2.44, "screening_part_eV": 1.32, "binding_energy_from_the_valence_band_top_by_site_eV": {"Ca1": 345.14, "Ca2": 345.02}, "binding_energy_shift_by_site_eV": {"Ca1": -1.06, "Ca2": -1.18}, "initial_state_part_by_site_eV": {"Ca1": -2.32, "Ca2": -2.55}, "screening_part_by_site_eV": {"Ca1": 1.26, "Ca2": 1.38}, "counted_from": "the valence band's top", "reference_counted_from": "the Fermi level"}, "structure": {"cell": {"a": 10.835, "b": 4.957, "c": 6.778, "beta": 121}, "sites": [["Ca", "4i", 0.0393, 0, 0.2653], ["Ca", "4i", 0.3222, 0, 0.907], ["Fe", "4i", 0.3706, 0, 0.376], ["N", "4i", 0.1876, 0, 0.1117], ["N", "4i", 0.4797, 0, 0.698]], "relaxed_in": "r²SCAN", "starting_structure": "a calculated one from the Materials Project"}, "ground_state": {"method": "r²SCAN", "program": "our DFT code", "energy_above_hull_meV_per_atom": 0, "magnetic_order": "antiferromagnetic"}, "notes_on_the_results": {"notes": ["The spins were started in the crystal's antiferromagnetic order. The reference, calcium, is calculated with no moments allowed, so any shift includes what the moments themselves do.", "The remaining notes are on the crystal's structure and ground state.", "Without a U, the gap in r²SCAN of a compound with moments on an open d shell can be several times too narrow."]}, "run_times": {"this_property": ["Our DFT code, PBEsol+U DFPT permittivity and Born charges with their ground state (20 atoms, 120 k-points, further k-points of its own for the field's response, spin-polarised): 3.0 min on 16 vCPUs (AMD EPYC).", "pydefect, image-charge correction: 2 s on 4 vCPUs (AMD EPYC).", "Its runs, timed or not, include those on its reference."]}}